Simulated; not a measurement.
{"conductor": "CuAl2 (θ phase)", "boundary": "Σ5 (310)[001] symmetric tilt boundary", "disorientation_deg": 36.9, "guest": "Mg in place of Al", "series": ["The resistance that guests add to the Σ5 (310)[001] symmetric tilt boundary of CuAl2 (θ phase)", "The resistance that Mg adds to conductors' grain boundaries"], "method": "Landauer transmission at zero bias between two semi-infinite perfect crystals, from plane-wave PAW DFT in our DFT code, in r²SCAN, PBEsol and LAK (the meta-GGA of Lebeda, Aschebrock and Kümmel), all on one structure. The junction's potential comes from a slab of 162 atoms, with about 15 Å or more of each crystal, k-points that span 38 Å or more, a Gaussian smearing of 0.1 eV and no search for lower electronic states. Each crystal's potential comes from a bulk run of its own. The plane waves fade out smoothly around 450 eV in r²SCAN, 360 eV in PBEsol and 570 eV in LAK. The conductance per area, G, is averaged over the electrons' energies at 300 K, with the atoms at rest, and is summed over 1,301 inequivalent k-points in r²SCAN, which the program refined. With G₁ and G₂ the perfect crystals' ballistic conductances, the specific resistance is 1/G − (1/G₁ + 1/G₂)/2, a formula that takes the arriving electrons' directions to be randomised. 1 fΩ m² is 10⁻¹⁵ Ω m². Those sizes and methods are of the cell with 2.2 guests per nm². The clean boundary has the same cutoffs, in its own repeat.", "structure_found_by": "The clean boundary is flat, ordered and at 0 K. 829 trials on interatomic potentials, ranked by the learned potential PET-MAD, proposed its forms, at the crystal's own composition. r²SCAN relaxed the best in a periodic bicrystal, whose boundaries are about 13 Å apart, and this is the lowest that ended soundly, or the simplest that ties with it. It was then set between two perfect crystals at r²SCAN's lattice, which were held at the offset of that bicrystal's grains, and r²SCAN relaxed the 21 Å between them again, in a slab with about 7 Å or more of each. At 1.1 guests per nm², a learned potential proposed the guest's sites, r²SCAN relaxed 7 of them, and the lowest sound one was taken. Each denser cell starts from that site in a smaller repeat, with no new search, so it needn't be the lowest form at its coverage, and whether it would form wasn't calculated. Every cell was relaxed as a bicrystal with guests at one of its two boundaries, whose grains could part and slide, and then between perfect crystals as the clean one was. The guests are an ordered array, and not a random one. The dilute guest had no moment over 0.1 μB, so no cell has spin.", "tests": "On 15 ordered grain boundaries in 11 conductors, 25 Å of each crystal in the slab changed the resistance by at most 0.5%. Relaxing a region about 10 Å thicker around each of those boundaries changed its resistance by at most 2%. As a second code, SIESTA with TBtrans repeated 200 of our smaller ordered boundaries in PBEsol, on the same structures and by the same formula. Of those, 95 had a guest, and 183 were drawn at random. It gave no result on 2 more. Our DFT code's whole resistance differed from SIESTA's by a median 1.3%, and by at most 20%. In seven null tests, in which the guest was the host's own atom in a shaken supercell, the resistance came within 1.5% of the clean boundary's, and our margin for a real change is twice that. Without the refined run, what the guests add in the main method moved by a median 0.2% of the clean boundary's resistance, and by at most 3%, in 51 cells of 19 cases. A null test at copper's coherent twin was then 3.6% off, so without that run the margin is 7% at a boundary that reflects under a tenth.", "lab_check": "We found no usable measurement of what a known amount of an impurity adds to a boundary's resistance. On elemental metals' clean boundaries this method missed its lab check, as in earlier studies, since real polycrystals resisted up to several times as much.", "doubts": ["Some of these results are doubtful; see the notes after them."], "the_dilute_site": {"about": "In r²SCAN, PBEsol and RPBE, on r²SCAN's structures, scaled to each method's lattice, at a fixed length and at 0 K. A negative energy favours the boundary over the guest's lowest such site in the bulk. In 20 tests, twice the area moved such an energy by about 0.04 eV on average (3 to 6% of the mean size), and by 0.2 eV at most. The lab check above isn't of these energies.", "sort": "in place of Al", "distance_from_the_boundary's_plane_A": 0.0, "segregation_energy_eV": {"r²SCAN": -0.41, "PBEsol": -0.38, "RPBE": -0.36}}, "by_coverage": [{"guests_per_nm2": 1.1, "guests'_spacing_along_their_rows_and_between_those_A": [9.6, 9.5], "doubts": ["Some of these results are doubtful; see the notes after them."], "results": {"r²SCAN": {"specific_resistance_fOhm_m2": 0.537, "conductance_per_fOhm_m2": 0.6183, "perfect_crystal's_ballistic_conductance_per_fOhm_m2": 0.926, "percent_of_channels_reflected": 33.2, "program's_estimate_of_the_k_sum's_error_in_the_conductance_percent": 0.7}, "PBEsol": {"specific_resistance_fOhm_m2": 0.495, "conductance_per_fOhm_m2": 0.6491, "perfect_crystal's_ballistic_conductance_per_fOhm_m2": 0.957, "percent_of_channels_reflected": 32.2, "program's_estimate_of_the_k_sum's_error_in_the_conductance_percent": 0.6}, "LAK": {"specific_resistance_fOhm_m2": 0.556, "conductance_per_fOhm_m2": 0.6039, "perfect_crystal's_ballistic_conductance_per_fOhm_m2": 0.91, "percent_of_channels_reflected": 33.6, "program's_estimate_of_the_k_sum's_error_in_the_conductance_percent": 0.7}}, "clean_boundary's_specific_resistance_fOhm_m2": {"r²SCAN": 0.502, "PBEsol": 0.447, "LAK": 0.524}, "added_resistance_fOhm_m2": {"r²SCAN": 0.035, "PBEsol": 0.048, "LAK": 0.032}, "added_as_percent_of_the_clean": {"r²SCAN": 7, "PBEsol": 11, "LAK": 6}, "agreement": "All 3 methods with a value have it raise the resistance, by 6% to 11%.", "in_r²SCAN": {"guest's_neighbours_within_1.25_times_its_shortest_bonds_A": {"Al": [2.76, 2.77, 2.95, 2.95, 3.0, 3.02, 3.04, 3.28, 3.28, 3.35, 3.35], "Cu": [2.89, 2.89, 2.91, 2.91]}, "widening_over_the_clean_boundary_A": 0.02, "grains'_slide_from_the_start_A": 0.0, "largest_change_in_a_distance_under_3.5_A_from_the_start_A": 0.02, "guest's_Bader_charge_e": 1.57}, "notes_on_the_results": {"doubts": ["In r²SCAN and PBEsol and LAK this cell or the clean one lacks the second, refined self-consistent run, so their difference is less sure."]}}, {"guests_per_nm2": 2.2, "guests'_spacing_along_their_rows_and_between_those_A": [4.8, 9.5], "doubts": ["Some of these results are doubtful; see the notes after them."], "results": {"r²SCAN": {"specific_resistance_fOhm_m2": 0.593, "conductance_per_fOhm_m2": 0.5969, "perfect_crystal's_ballistic_conductance_per_fOhm_m2": 0.924, "percent_of_channels_reflected": 35.4, "program's_estimate_of_the_k_sum's_error_in_the_conductance_percent": 0.7}, "PBEsol": {"specific_resistance_fOhm_m2": 0.556, "conductance_per_fOhm_m2": 0.624, "perfect_crystal's_ballistic_conductance_per_fOhm_m2": 0.956, "percent_of_channels_reflected": 34.7, "program's_estimate_of_the_k_sum's_error_in_the_conductance_percent": 0.7}, "LAK": {"specific_resistance_fOhm_m2": 0.617, "conductance_per_fOhm_m2": 0.5822, "perfect_crystal's_ballistic_conductance_per_fOhm_m2": 0.909, "percent_of_channels_reflected": 35.9, "program's_estimate_of_the_k_sum's_error_in_the_conductance_percent": 0.7}}, "clean_boundary's_specific_resistance_fOhm_m2": {"r²SCAN": 0.502, "PBEsol": 0.447, "LAK": 0.524}, "added_resistance_fOhm_m2": {"r²SCAN": 0.091, "PBEsol": 0.109, "LAK": 0.093}, "added_as_percent_of_the_clean": {"r²SCAN": 18, "PBEsol": 24, "LAK": 18}, "agreement": "All 3 methods with a value have it raise the resistance, by 18% to 24%.", "in_r²SCAN": {"guest's_neighbours_within_1.25_times_its_shortest_bonds_A": {"Al": [2.81, 2.81, 2.94, 2.94, 2.99, 3.09, 3.09, 3.32, 3.32, 3.32, 3.32], "Cu": [2.9, 2.9, 2.9, 2.9]}, "widening_over_the_clean_boundary_A": 0.04, "grains'_slide_from_the_start_A": 0.0, "largest_change_in_a_distance_under_3.5_A_from_the_start_A": 0.19, "guest's_Bader_charge_e": 1.57}, "notes_on_the_results": {"doubts": ["In r²SCAN and PBEsol and LAK this cell or the clean one lacks the second, refined self-consistent run, so their difference is less sure."]}}], "the_boundary": {"about": "In r²SCAN, for the clean boundary in the periodic bicrystal. A bond joins unlike atoms within 3.2 Å. An atom is disturbed if its neighbours lie, as a root mean square, over a tenth of the shortest bond from their places in either grain.", "lattice_constants_A": [6.001, 6.001, 4.8], "energy_J_m2": 0.273, "excess_volume_A3_per_A2": 0.07, "repeat's_area_A2": 45.5, "the_boundary's_plane_is": "a mirror", "disturbed_atoms_per_nm2": 22.0, "net_bonds_missing_per_nm2": 0.0, "shortest_distances_A": {"bicrystal": {"Al–Al": 2.64, "Al–Cu": 2.38, "Cu–Cu": 2.35}, "bulk": {"Al–Al": 2.7, "Al–Cu": 2.56, "Cu–Cu": 2.4}}}, "structure_at_2.2_guests_per_nm2": {"guest's_place_among_the_atoms_between_counted_from_0": 35, "repeat_in_the_plane_A": [[4.7997, 0.0, 0.0], [2.3999, 9.4891, 0.0]], "lower_crystal": {"fills_the_heights_below_A": 2.876, "vectors_A": [[4.7997, 0.0, 0.0], [-2.3999, 9.4891, 0.0], [-2.3999, 3.7956, 1.8978]], "atoms_A": [["Cu", 5.996, 8.538, 3.825], ["Cu", 8.396, 8.538, 3.825], ["Al", 4.796, 5.087, 5.982], ["Al", 7.196, 10.092, 5.463], ["Al", 4.796, 8.278, 6.067], ["Al", 7.196, 6.9, 5.378]]}, "atoms_between_A": [["Al", 4.796, 3.106, 3.482], ["Al", 4.796, 6.303, 3.55], ["Cu", 5.997, 8.542, 3.818], ["Cu", 3.595, 8.542, 3.818], ["Al", 2.396, 1.289, 4.089], ["Al", 2.396, 4.485, 4.171], ["Al", 2.396, 6.909, 5.363], ["Al", 4.796, 0.603, 5.465], ["Cu", 1.197, 2.841, 5.725], ["Cu", 3.595, 2.841, 5.725], ["Al", 4.796, 5.083, 5.966], ["Al", 4.796, 8.3, 6.061], ["Al", 2.396, 1.209, 7.295], ["Al", 2.396, 4.407, 7.341], ["Cu", 3.597, 6.652, 7.59], ["Cu", 5.995, 6.652, 7.59], ["Al", 2.396, 8.898, 7.872], ["Al", 4.796, 2.561, 7.968], ["Al", 4.796, 4.998, 9.115], ["Al", 4.796, 8.204, 9.213], ["Cu", 3.597, 0.936, 9.559], ["Cu", 1.196, 0.936, 9.558], ["Al", 2.396, 3.187, 9.749], ["Al", 2.396, 6.378, 9.796], ["Al", 2.396, 8.739, 11.088], ["Al", 4.796, 2.553, 11.124], ["Cu", 3.572, 4.771, 11.328], ["Cu", 1.22, 4.771, 11.328], ["Al", 4.796, 6.967, 11.638], ["Al", 2.396, 0.571, 11.803], ["Al", 2.396, 6.061, 13.362], ["Al", 4.796, 4.53, 13.362], ["Al", 4.796, 1.126, 13.363], ["Cu", 6.005, 8.372, 13.363], ["Cu", 3.587, 8.372, 13.363], ["Mg", 2.396, 3.066, 13.363], ["Al", 2.396, 0.571, 14.923], ["Al", 4.796, 6.967, 15.088], ["Cu", 1.22, 4.771, 15.397], ["Cu", 3.572, 4.771, 15.397], ["Al", 4.796, 2.553, 15.601], ["Al", 2.396, 8.739, 15.637], ["Al", 2.396, 6.378, 16.929], ["Al", 2.396, 3.187, 16.977], ["Cu", 1.196, 0.936, 17.167], ["Cu", 3.597, 0.937, 17.167], ["Al", 4.796, 8.204, 17.512], ["Al", 4.796, 4.998, 17.61], ["Al", 4.796, 2.561, 18.758], ["Al", 2.396, 8.898, 18.853], ["Cu", 5.996, 6.652, 19.135], ["Cu", 3.597, 6.652, 19.135], ["Al", 2.396, 4.407, 19.384], ["Al", 2.396, 1.209, 19.43], ["Al", 4.796, 8.3, 20.664], ["Al", 4.796, 5.083, 20.759], ["Cu", 3.595, 2.841, 21.0], ["Cu", 1.198, 2.841, 21.0], ["Al", 4.796, 0.603, 21.261], ["Al", 2.396, 6.909, 21.363], ["Al", 2.396, 4.485, 22.554], ["Al", 2.396, 1.289, 22.636], ["Cu", 3.596, 8.542, 22.907], ["Cu", 5.997, 8.542, 22.907], ["Al", 4.796, 6.303, 23.175], ["Al", 4.796, 3.106, 23.243]], "upper_crystal": {"fills_the_heights_above_A": 23.849, "vectors_A": [[-4.7997, 0.0, 0.0], [2.3999, -9.4891, 0.0], [2.3999, -3.7956, 1.8978]], "atoms_A": [["Cu", 1.196, 0.947, 17.207], ["Cu", -1.204, 0.947, 17.207], ["Al", 2.396, 4.398, 19.365], ["Al", -0.004, -0.606, 18.845], ["Al", 2.396, 1.207, 19.449], ["Al", -0.004, 2.585, 18.76]]}}, "notes_on_the_results": {"doubts": ["Its disturbed atoms lie in separate layers, or spread over more than 9 Å, so it may include a fault beside the named boundary, and its values are those of the whole."]}, "run_times": ["r²SCAN relaxation between two leads, in our DFT code (114 atoms): 16 s on one H200.", "r²SCAN relaxation of a bicrystal and its third vector, in our DFT code, 2 runs (84 to 168 atoms): 55 to 107 s each on 32 vCPUs (AMD EPYC 9755).", "r²SCAN relaxation of a bicrystal and its third vector, in our DFT code, 2 runs (84 to 168 atoms): 10 to 11 s each on one H100.", "r²SCAN relaxation between two leads, in our DFT code, 2 runs (114 to 228 atoms): 105 to 230 s each on 32 vCPUs (AMD EPYC 9755).", "r²SCAN transmission in our DFT code, 2 runs (162 to 324 atoms): 82 to 387 s each on one H100.", "PBEsol transmission in our DFT code (324 atoms): 327 s on one H100.", "LAK transmission in our DFT code, 2 runs (162 to 324 atoms): 117 to 524 s each on one H100.", "PBEsol transmission in our DFT code, 2 runs (162 atoms): 914 to 1,389 s each on 32 vCPUs (AMD EPYC, AMD EPYC 9755).", "r²SCAN transmission in our DFT code (162 atoms): 1,805 s on 32 vCPUs (AMD EPYC).", "LAK transmission in our DFT code (162 atoms): 8,948 s on 32 vCPUs (Intel Xeon)."]}